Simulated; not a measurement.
{"material": "amorphous B₂O₃ on InAs", "family": "amorphous insulators on silicon, germanium and other cubic channels", "design": {"channel": "InAs", "host": "B", "guest": null, "share": 0.2, "nitrogen": 0}, "what": "one periodic stack of amorphous B₂O₃ and InAs(001), with two interfaces", "formula": "In48As40B78O129", "method": "A stack is periodic, with two abrupt interfaces on InAs(001), and has no native oxide, interlayer, hydrogen or fixed charge. Both of the channel's faces end in In. The insulator has just enough extra anions to take the electrons of the faces' cut bonds. The insulator was melted and quenched between the faces by the learned potential PET-MAD, with every mass set to 25 u, under restraints that keep the channel whole, its back bonds free of anions, the anions apart and the film unpolarised. Then r²SCAN relaxed it for up to about eight steps at one k-point, with the channel's inner planes held, and lined up the two sides by the potentials at their atoms. The insulator's edges are medians over 6 cells of the glass alone, which PET-MAD quenched and r²SCAN relaxed. They are from PBE0 with 1/ε∞ of exact exchange, in one snapshot of PET-MAD's zero-point and 300 K vibrations. The channel's edges are HSE06's at r²SCAN's lattice, with the valence edge raised as spin–orbit coupling raises r²SCAN's. The code is our DFT code, but for the channel's lattice and spin–orbit shift and the glass's ε∞, which are VASP's.", "check_against_measurements": {"summary": "This method failed its check, against internal photoemission from one group on 12 channels and photoemission from seven groups on silicon. Between channels, a change in the insulator's conduction edge over the channel's valence edge was 0.68 eV off (root mean square), where 0.5 was allowed and predicting no change gives 0.70. A change of insulator was 0.69 eV off for electrons, against 0.64, and 0.87 for holes, against 0.92. Without silica, both were about twice as far off as predicting no change. Against internal photoemission, the conduction edges of insulators other than silica lay 0.5 eV too low on silicon, on average, and 0.5 eV too high on germanium. Barriers for holes were 0.7 eV too high on average, and Al₂O₃'s and HfO₂'s on silicon 0.9 to 2.3 eV too high. Nine of the alloy channels weren't compared, SiGe among them. The channel's gap, which the barrier for electrons subtracts, is unchecked, as are the density, the permittivity and the bonds.", "properties": {}}, "caveats": ["The potential feels no long-range field, and it sets where the ions near the interface end up, and so the interface's dipole. Melting eight pairs again in r²SCAN moved their mean barriers by up to 0.7 eV, and the standard errors leave that out.", "A stack has a gap if r²SCAN gives it over 0.3 eV at its one k-point. The others are averaged in, and the mean is unsound if they are the majority.", "By our own rule, a cell is partly crystallised if its cations' strongest Bragg peak is over half a perfect crystal's. Glassy ones have 0.15 to 0.4 of it, and some lie between.", "The hybrid's gaps of these glasses can miss those of real films by about 2 eV either way. Silica's is 9.9 eV against a measured 8.9 (Afanas'ev and Stesmans, 2000)."], "this_stack": {"electron_barrier_ev": 6.114, "hole_barrier_ev": 4.034, "r2scan_gap_at_one_k_point_ev": 1.45}, "mean_of_all_stacks": {"electron_barrier_ev": 5.715, "hole_barrier_ev": 4.433, "percent_with_a_gap": 90.0}, "partly_crystallised": false, "strongest_bragg_peak_of_the_cations": 0.139, "mean_atom_of_the_channel_faces": {"bonds_to_insulator_anions": 2.562, "bonds_to_insulator_cations": 0.0, "bonds_along_the_face": 0.0, "share_with_under_four_bonds": 0.0}, "largest_force_left_ev_angstrom": 0.182, "quench_ps": 13.8, "structure_from_learned_potential": {"lattice_angstrom": [[12.219, 0.0, 0.0], [0.0, 12.219, 0.0], [0.0, 0.0, 38.429]], "sites_fractional": [["In", 0.9879, 0.9842, 0.394], ["In", 0.2608, 0.2551, 0.3946], ["In", 0.0206, 0.5053, 0.3989], ["In", 0.2667, 0.7724, 0.3961], ["In", 0.5047, 0.0088, 0.4022], ["In", 0.7551, 0.2494, 0.3954], ["In", 0.5054, 0.5112, 0.395], ["In", 0.7489, 0.7483, 0.3782], ["As", 0.1301, 0.378, 0.357], ["As", 0.3841, 0.1253, 0.3584], ["As", 0.1271, 0.874, 0.3564], ["As", 0.3772, 0.6335, 0.3576], ["As", 0.6257, 0.3765, 0.3582], ["As", 0.8754, 0.1216, 0.3562], ["As", 0.6136, 0.8879, 0.3543], ["As", 0.8881, 0.6133, 0.3536], ["In", 0.0012, 0.2503, 0.3182], ["In", 0.252, 0.0027, 0.3182], ["In", 0.0033, 0.7501, 0.3165], ["In", 0.2528, 0.5049, 0.3178], ["In", 0.5032, 0.2534, 0.3176], ["In", 0.7508, 0.0025, 0.3163], ["In", 0.5, 0.7514, 0.3162], ["In", 0.7494, 0.4971, 0.317], ["As", 0.125, 0.125, 0.2782], ["As", 0.375, 0.375, 0.2782], ["As", 0.125, 0.625, 0.2782], ["As", 0.375, 0.875, 0.2782], ["As", 0.625, 0.125, 0.2782], ["As", 0.875, 0.375, 0.2782], ["As", 0.625, 0.625, 0.2782], ["As", 0.875, 0.875, 0.2782], ["In", 0.0, 0.0, 0.2385], ["In", 0.25, 0.25, 0.2385], ["In", 0.0, 0.5, 0.2385], ["In", 0.25, 0.75, 0.2385], ["In", 0.5, 0.0, 0.2385], ["In", 0.75, 0.25, 0.2385], ["In", 0.5, 0.5, 0.2385], ["In", 0.75, 0.75, 0.2385], ["As", 0.125, 0.375, 0.1987], ["As", 0.375, 0.125, 0.1987], ["As", 0.125, 0.875, 0.1987], ["As", 0.375, 0.625, 0.1987], ["As", 0.625, 0.375, 0.1987], ["As", 0.875, 0.125, 0.1987], ["As", 0.625, 0.875, 0.1987], ["As", 0.875, 0.625, 0.1987], ["In", 0.0, 0.25, 0.159], ["In", 0.25, 0.0, 0.159], ["In", 0.0, 0.75, 0.159], ["In", 0.25, 0.5, 0.159], ["In", 0.5, 0.25, 0.159], ["In", 0.75, 0.0, 0.159], ["In", 0.5, 0.75, 0.159], ["In", 0.75, 0.5, 0.159], ["As", 0.125, 0.125, 0.1192], ["As", 0.375, 0.375, 0.1192], ["As", 0.125, 0.625, 0.1192], ["As", 0.375, 0.875, 0.1192], ["As", 0.625, 0.125, 0.1192], ["As", 0.875, 0.375, 0.1192], ["As", 0.625, 0.625, 0.1192], ["As", 0.875, 0.875, 0.1192], ["In", 0.9928, 0.0084, 0.0806], ["In", 0.2593, 0.2455, 0.0789], ["In", 0.9973, 0.5037, 0.0787], ["In", 0.2464, 0.7538, 0.0799], ["In", 0.5036, 0.9969, 0.0823], ["In", 0.7517, 0.2504, 0.0793], ["In", 0.4978, 0.5032, 0.0788], ["In", 0.7483, 0.7505, 0.0785], ["As", 0.1374, 0.3864, 0.0393], ["As", 0.3797, 0.1096, 0.0432], ["As", 0.1135, 0.8787, 0.0418], ["As", 0.3732, 0.6369, 0.0388], ["As", 0.626, 0.3763, 0.0392], ["As", 0.8858, 0.1399, 0.0382], ["As", 0.6284, 0.8872, 0.0397], ["As", 0.8803, 0.6356, 0.0383], ["In", 0.0472, 0.2434, 0.9995], ["In", 0.2229, 0.0026, 0.0003], ["In", 0.979, 0.7864, 0.9968], ["In", 0.2373, 0.527, 0.9984], ["In", 0.5221, 0.2233, 0.0039], ["In", 0.7696, 0.0011, 0.0003], ["In", 0.4724, 0.7954, 0.004], ["In", 0.767, 0.4939, 0.0036], ["B", 0.4798, 0.9377, 0.9069], ["O", 0.9464, 0.2908, 0.6762], ["B", 0.5219, 0.7029, 0.4887], ["B", 0.5594, 0.1805, 0.6619], ["O", 0.8842, 0.3072, 0.9207], ["O", 0.5758, 0.0921, 0.6817], ["O", 0.1647, 0.5421, 0.6689], ["B", 0.8836, 0.0489, 0.6335], ["B", 0.5831, 0.9847, 0.6913], ["B", 0.8516, 0.4317, 0.436], ["B", 0.3842, 0.3477, 0.4493], ["B", 0.8697, 0.8574, 0.617], ["B", 0.3362, 0.3045, 0.5083], ["O", 0.3286, 0.3458, 0.5414], ["O", 0.2692, 0.6777, 0.5704], ["O", 0.5274, 0.7153, 0.5239], ["O", 0.4321, 0.7179, 0.4688], ["O", 0.1822, 0.5675, 0.5291], ["O", 0.0044, 0.1488, 0.9589], ["O", 0.3817, 0.2802, 0.978], ["O", 0.8275, 0.4748, 0.6435], ["B", 0.3254, 0.7599, 0.4781], ["B", 0.1266, 0.9443, 0.5619], ["O", 0.858, 0.6503, 0.5046], ["B", 0.2842, 0.8712, 0.8895], ["O", 0.1202, 0.207, 0.5749], ["O", 0.8997, 0.9715, 0.6093], ["O", 0.6795, 0.5722, 0.962], ["O", 0.1667, 0.838, 0.5633], ["O", 0.9481, 0.1421, 0.6348], ["O", 0.7844, 0.14, 0.9281], ["O", 0.2907, 0.7234, 0.5116], ["O", 0.6568, 0.1296, 0.976], ["O", 0.0714, 0.4314, 0.5069], ["O", 0.3663, 0.604, 0.757], ["B", 0.4781, 0.8499, 0.7962], ["O", 0.4878, 0.2638, 0.6713], ["B", 0.0991, 0.8982, 0.9261], ["O", 0.7623, 0.4853, 0.5093], ["B", 0.9081, 0.2388, 0.6471], ["O", 0.3978, 0.2353, 0.444], ["B", 0.1885, 0.6109, 0.6426], ["O", 0.1185, 0.6456, 0.9828], ["O", 0.7298, 0.3008, 0.9584], ["B", 0.1017, 0.1615, 0.4416], ["B", 0.2545, 0.7444, 0.8397], ["O", 0.2148, 0.1714, 0.9829], ["B", 0.7889, 0.9051, 0.8435], ["O", 0.3644, 0.9058, 0.4185], ["B", 0.3069, 0.5873, 0.5926], ["O", 0.3003, 0.9767, 0.6395], ["B", 0.2636, 0.399, 0.8181], ["B", 0.2841, 0.5833, 0.9252], ["B", 0.139, 0.5159, 0.5001], ["B", 0.4091, 0.7059, 0.7601], ["B", 0.0107, 0.7057, 0.6296], ["B", 0.3904, 0.4361, 0.551], ["O", 0.5068, 0.9641, 0.9409], ["B", 0.3546, 0.9439, 0.6106], ["O", 0.2146, 0.1465, 0.6246], ["O", 0.1994, 0.8061, 0.816], ["B", 0.9612, 0.2201, 0.4866], ["O", 0.9165, 0.793, 0.4673], ["O", 0.9214, 0.5154, 0.4415], ["O", 0.7555, 0.7395, 0.4349], ["B", 0.287, 0.538, 0.771], ["B", 0.2458, 0.6561, 0.5332], ["O", 0.6634, 0.3818, 0.6249], ["O", 0.1655, 0.3596, 0.6126], ["O", 0.1387, 0.3114, 0.672], ["B", 0.6573, 0.9372, 0.5372], ["B", 0.1121, 0.315, 0.585], ["O", 0.8897, 0.9858, 0.5053], ["O", 0.5428, 0.2781, 0.5192], ["O", 0.0769, 0.6288, 0.7159], ["O", 0.1816, 0.8825, 0.9013], ["O", 0.0843, 0.2142, 0.8523], ["O", 0.5963, 0.9759, 0.4459], ["O", 0.4326, 0.7678, 0.7312], ["B", 0.7519, 0.7151, 0.589], ["O", 0.6801, 0.8352, 0.5251], ["O", 0.3178, 0.878, 0.4785], ["B", 0.1352, 0.6429, 0.7455], ["O", 0.3551, 0.3807, 0.4821], ["B", 0.1687, 0.1246, 0.5928], ["B", 0.5091, 0.0283, 0.5715], ["O", 0.4942, 0.9361, 0.7066], ["O", 0.3685, 0.9371, 0.9013], ["O", 0.0263, 0.1566, 0.4693], ["O", 0.2524, 0.6319, 0.8369], ["O", 0.3108, 0.7936, 0.8655], ["O", 0.7806, 0.6248, 0.6083], ["B", 0.373, 0.1429, 0.8497], ["B", 0.9467, 0.907, 0.8807], ["O", 0.746, 0.4281, 0.4495], ["O", 0.8946, 0.2769, 0.5022], ["B", 0.957, 0.9223, 0.5254], ["B", 0.2822, 0.5521, 0.8602], ["O", 0.5639, 0.9198, 0.8851], ["B", 0.4782, 0.8709, 0.7345], ["O", 0.0116, 0.8883, 0.8517], ["O", 0.0876, 0.8014, 0.9508], ["O", 0.6219, 0.6315, 0.4108], ["O", 0.6724, 0.9218, 0.6856], ["O", 0.5328, 0.7166, 0.9587], ["O", 0.2647, 0.4455, 0.8505], ["B", 0.2541, 0.7952, 0.5795], ["B", 0.4149, 0.9937, 0.9591], ["O", 0.1604, 0.5472, 0.467], ["B", 0.7206, 0.189, 0.9533], ["O", 0.9307, 0.1567, 0.8859], ["O", 0.0297, 0.4455, 0.7004], ["O", 0.1513, 0.7447, 0.759], ["O", 0.8788, 0.3509, 0.4127], ["O", 0.2657, 0.1466, 0.8518], ["B", 0.3796, 0.2473, 0.665], ["B", 0.5782, 0.9081, 0.8501], ["O", 0.3414, 0.1408, 0.6698], ["O", 0.305, 0.5119, 0.9507], ["O", 0.8478, 0.8721, 0.9806], ["O", 0.4871, 0.4594, 0.5354], ["O", 0.3596, 0.0552, 0.4566], ["O", 0.1035, 0.078, 0.4186], ["O", 0.9508, 0.6169, 0.6408], ["B", 0.6243, 0.7462, 0.5397], ["O", 0.4918, 0.8886, 0.8289], ["O", 0.6627, 0.6919, 0.5672], ["O", 0.0438, 0.3816, 0.5669], ["B", 0.7629, 0.9351, 0.6645], ["B", 0.6067, 0.6446, 0.9603], ["O", 0.9746, 0.7999, 0.6178], ["O", 0.8558, 0.8909, 0.8149], ["O", 0.706, 0.0258, 0.5223], ["O", 0.5783, 0.9461, 0.5628], ["B", 0.6226, 0.2862, 0.6113], ["O", 0.948, 0.8102, 0.5265], ["O", 0.1237, 0.9933, 0.9511], ["B", 0.0383, 0.3489, 0.6824], ["O", 0.3179, 0.3269, 0.6502], ["O", 0.2482, 0.7189, 0.4495], ["B", 0.2846, 0.0866, 0.6452], ["B", 0.7872, 0.0206, 0.4976], ["O", 0.7675, 0.0571, 0.4643], ["O", 0.3881, 0.4117, 0.4208], ["O", 0.377, 0.0985, 0.9576], ["B", 0.851, 0.5767, 0.6306], ["B", 0.7721, 0.3849, 0.6331], ["O", 0.041, 0.9734, 0.5419], ["O", 0.5952, 0.4278, 0.4853], ["O", 0.5025, 0.9102, 0.7673], ["B", 0.9653, 0.8751, 0.8195], ["O", 0.8785, 0.4193, 0.9711], ["O", 0.6189, 0.6706, 0.4728], ["B", 0.3223, 0.1897, 0.9726], ["O", 0.1251, 0.6909, 0.6292], ["O", 0.8768, 0.8603, 0.4104], ["O", 0.0254, 0.8433, 0.7914], ["B", 0.1458, 0.7045, 0.954], ["O", 0.6076, 0.1913, 0.6297], ["B", 0.6725, 0.0565, 0.4444], ["O", 0.8341, 0.9119, 0.8762], ["B", 0.079, 0.093, 0.9398], ["B", 0.8516, 0.5466, 0.5175], ["B", 0.8524, 0.8003, 0.4392], ["O", 0.3548, 0.5034, 0.5767], ["O", 0.326, 0.1952, 0.5005], ["O", 0.3668, 0.9172, 0.9811], ["B", 0.8319, 0.347, 0.9496], ["O", 0.4318, 0.7474, 0.7927], ["O", 0.8044, 0.0387, 0.6591], ["B", 0.0426, 0.1681, 0.8821], ["O", 0.7983, 0.8139, 0.5892], ["O", 0.3362, 0.8397, 0.5973], ["O", 0.2193, 0.2963, 0.8156], ["O", 0.8253, 0.2863, 0.6288], ["B", 0.7048, 0.4492, 0.4817], ["O", 0.6552, 0.1357, 0.4191], ["O", 0.3246, 0.5692, 0.8923], ["B", 0.3451, 0.943, 0.4521], ["O", 0.926, 0.5052, 0.5404], ["O", 0.6806, 0.9077, 0.8362], ["O", 0.4724, 0.1369, 0.8488], ["O", 0.3124, 0.4484, 0.7904], ["B", 0.1815, 0.6287, 0.4439], ["O", 0.1717, 0.2467, 0.4396], ["O", 0.8086, 0.8471, 0.6496], ["B", 0.3589, 0.159, 0.4684], ["B", 0.66, 0.677, 0.4407], ["B", 0.5443, 0.3895, 0.5143], ["B", 0.0872, 0.5382, 0.6949], ["B", 0.2067, 0.3267, 0.6445], ["B", 0.0114, 0.434, 0.5381], ["B", 0.5521, 0.2276, 0.5514], ["O", 0.9918, 0.9191, 0.9123], ["B", 0.1262, 0.7958, 0.7895], ["O", 0.1403, 0.626, 0.4112], ["O", 0.5982, 0.2896, 0.5766], ["B", 0.9051, 0.7489, 0.5005], ["O", 0.2894, 0.5921, 0.6266], ["O", 0.5118, 0.1258, 0.5545], ["O", 0.2214, 0.6778, 0.9297], ["O", 0.1802, 0.5526, 0.7615], ["O", 0.1108, 0.1294, 0.9073], ["B", 0.8678, 0.199, 0.9119], ["O", 0.1836, 0.0215, 0.5798], ["O", 0.4299, 0.0128, 0.5963], ["B", 0.1888, 0.2226, 0.8403]]}, "structure_after_r2scan": {"lattice_angstrom": [[12.219, 0.0, 0.0], [0.0, 12.219, 0.0], [0.0, 0.0, 38.429]], "sites_fractional": [["In", 0.9836, 0.9807, 0.3931], ["In", 0.2382, 0.227, 0.3973], ["In", 0.0142, 0.4967, 0.4012], ["In", 0.261, 0.764, 0.3964], ["In", 0.4976, 0.0012, 0.4013], ["In", 0.7464, 0.2466, 0.3981], ["In", 0.5074, 0.5098, 0.3964], ["In", 0.7494, 0.7453, 0.381], ["As", 0.1285, 0.3712, 0.3592], ["As", 0.3775, 0.1207, 0.3586], ["As", 0.1241, 0.8698, 0.3565], ["As", 0.3766, 0.629, 0.3582], ["As", 0.6237, 0.3741, 0.3587], ["As", 0.8694, 0.1222, 0.3574], ["As", 0.6147, 0.8832, 0.3555], ["As", 0.8859, 0.6103, 0.3553], ["In", 0.9992, 0.2492, 0.3191], ["In", 0.2494, 0.9995, 0.3181], ["In", 0.9992, 0.7462, 0.3169], ["In", 0.2494, 0.5, 0.319], ["In", 0.499, 0.2508, 0.3185], ["In", 0.7489, 0.0008, 0.3169], ["In", 0.4983, 0.7492, 0.3169], ["In", 0.7479, 0.4958, 0.3176], ["As", 0.125, 0.125, 0.2782], ["As", 0.375, 0.375, 0.2782], ["As", 0.125, 0.625, 0.2782], ["As", 0.375, 0.875, 0.2782], ["As", 0.625, 0.125, 0.2782], ["As", 0.875, 0.375, 0.2782], ["As", 0.625, 0.625, 0.2782], ["As", 0.875, 0.875, 0.2782], ["In", 0.0, 0.0, 0.2385], ["In", 0.25, 0.25, 0.2385], ["In", 0.0, 0.5, 0.2385], ["In", 0.25, 0.75, 0.2385], ["In", 0.5, 0.0, 0.2385], ["In", 0.75, 0.25, 0.2385], ["In", 0.5, 0.5, 0.2385], ["In", 0.75, 0.75, 0.2385], ["As", 0.125, 0.375, 0.1987], ["As", 0.375, 0.125, 0.1987], ["As", 0.125, 0.875, 0.1987], ["As", 0.375, 0.625, 0.1987], ["As", 0.625, 0.375, 0.1987], ["As", 0.875, 0.125, 0.1987], ["As", 0.625, 0.875, 0.1987], ["As", 0.875, 0.625, 0.1987], ["In", 0.0, 0.25, 0.159], ["In", 0.25, 0.0, 0.159], ["In", 0.0, 0.75, 0.159], ["In", 0.25, 0.5, 0.159], ["In", 0.5, 0.25, 0.159], ["In", 0.75, 0.0, 0.159], ["In", 0.5, 0.75, 0.159], ["In", 0.75, 0.5, 0.159], ["As", 0.125, 0.125, 0.1192], ["As", 0.375, 0.375, 0.1192], ["As", 0.125, 0.625, 0.1192], ["As", 0.375, 0.875, 0.1192], ["As", 0.625, 0.125, 0.1192], ["As", 0.875, 0.375, 0.1192], ["As", 0.625, 0.625, 0.1192], ["As", 0.875, 0.875, 0.1192], ["In", 0.9931, 0.0078, 0.0798], ["In", 0.2589, 0.244, 0.0788], ["In", 0.0003, 0.5002, 0.0791], ["In", 0.2474, 0.7533, 0.0799], ["In", 0.5038, 0.9961, 0.0816], ["In", 0.75, 0.2494, 0.0794], ["In", 0.4995, 0.5009, 0.079], ["In", 0.7499, 0.7477, 0.0785], ["As", 0.1326, 0.3771, 0.0396], ["As", 0.3755, 0.1062, 0.0424], ["As", 0.1156, 0.8778, 0.0418], ["As", 0.373, 0.6316, 0.0397], ["As", 0.6216, 0.3704, 0.0386], ["As", 0.8801, 0.1366, 0.0382], ["As", 0.6283, 0.8816, 0.0399], ["As", 0.8821, 0.6292, 0.0389], ["In", 0.0298, 0.2463, 0.9977], ["In", 0.2213, 0.999, 0.9979], ["In", 0.9817, 0.7803, 0.9982], ["In", 0.2319, 0.5226, 0.0013], ["In", 0.5177, 0.2159, 0.003], ["In", 0.7685, 0.9931, 0.0002], ["In", 0.4776, 0.7822, 0.0041], ["In", 0.7759, 0.4779, 0.0058], ["B", 0.4825, 0.9102, 0.9095], ["O", 0.9349, 0.2856, 0.6779], ["B", 0.5132, 0.6927, 0.4898], ["B", 0.5372, 0.1508, 0.6685], ["O", 0.8876, 0.2867, 0.9234], ["O", 0.5431, 0.0588, 0.6873], ["O", 0.1484, 0.5359, 0.6684], ["B", 0.8659, 0.0368, 0.6395], ["B", 0.5678, 0.9556, 0.6983], ["B", 0.8422, 0.4288, 0.4379], ["B", 0.3798, 0.3451, 0.4503], ["B", 0.8457, 0.8458, 0.6225], ["B", 0.3274, 0.2975, 0.5091], ["O", 0.3174, 0.3392, 0.542], ["O", 0.2346, 0.6758, 0.5695], ["O", 0.5142, 0.6979, 0.5251], ["O", 0.4258, 0.7104, 0.469], ["O", 0.1435, 0.5883, 0.5239], ["O", 0.9963, 0.1255, 0.963], ["O", 0.3882, 0.2578, 0.9711], ["O", 0.8038, 0.4649, 0.6474], ["B", 0.3197, 0.7534, 0.4785], ["B", 0.0916, 0.9411, 0.5665], ["O", 0.8548, 0.6506, 0.507], ["B", 0.2847, 0.835, 0.8928], ["O", 0.0984, 0.1986, 0.5799], ["O", 0.8749, 0.9603, 0.6148], ["O", 0.6996, 0.5578, 0.9625], ["O", 0.131, 0.8346, 0.5641], ["O", 0.9311, 0.1294, 0.6396], ["O", 0.7735, 0.1284, 0.9282], ["O", 0.2871, 0.72, 0.5126], ["O", 0.6488, 0.1221, 0.9764], ["O", 0.0707, 0.4222, 0.5071], ["O", 0.3794, 0.5593, 0.766], ["B", 0.472, 0.8164, 0.8018], ["O", 0.4669, 0.2356, 0.6771], ["B", 0.0957, 0.8798, 0.9258], ["O", 0.7573, 0.4865, 0.5106], ["B", 0.8954, 0.23, 0.6496], ["O", 0.373, 0.2318, 0.4426], ["B", 0.1682, 0.5978, 0.6403], ["O", 0.1083, 0.6329, 0.9843], ["O", 0.7303, 0.2904, 0.9599], ["B", 0.0789, 0.1625, 0.4407], ["B", 0.2495, 0.7068, 0.8447], ["O", 0.2093, 0.1719, 0.9814], ["B", 0.7841, 0.8383, 0.8464], ["O", 0.355, 0.9012, 0.4177], ["B", 0.2811, 0.5831, 0.5884], ["O", 0.2576, 0.9617, 0.6473], ["B", 0.2499, 0.3513, 0.8161], ["B", 0.2572, 0.5498, 0.9251], ["B", 0.1232, 0.5142, 0.4975], ["B", 0.4108, 0.6657, 0.7673], ["B", 0.9889, 0.693, 0.6309], ["B", 0.3812, 0.4294, 0.5506], ["O", 0.5049, 0.9532, 0.9422], ["B", 0.3093, 0.9283, 0.6179], ["O", 0.1827, 0.1361, 0.6315], ["O", 0.2012, 0.777, 0.8219], ["B", 0.9338, 0.2135, 0.4829], ["O", 0.903, 0.8044, 0.4726], ["O", 0.9113, 0.5134, 0.4432], ["O", 0.7501, 0.7427, 0.4378], ["B", 0.291, 0.4942, 0.7711], ["B", 0.2212, 0.6618, 0.5314], ["O", 0.6445, 0.3552, 0.635], ["O", 0.1536, 0.3512, 0.6159], ["O", 0.1272, 0.3089, 0.6758], ["B", 0.6146, 0.9328, 0.5432], ["B", 0.1009, 0.3085, 0.588], ["O", 0.8465, 0.9987, 0.5158], ["O", 0.5329, 0.2531, 0.5276], ["O", 0.0798, 0.6198, 0.719], ["O", 0.1828, 0.8614, 0.9027], ["O", 0.0762, 0.1764, 0.8514], ["O", 0.5721, 0.9804, 0.4487], ["O", 0.429, 0.726, 0.7377], ["B", 0.7307, 0.7036, 0.5929], ["O", 0.6488, 0.834, 0.5314], ["O", 0.311, 0.8714, 0.4777], ["B", 0.1481, 0.6158, 0.7466], ["O", 0.3557, 0.3735, 0.4839], ["B", 0.1389, 0.1152, 0.5993], ["B", 0.4659, 0.016, 0.5796], ["O", 0.4836, 0.8934, 0.7114], ["O", 0.3719, 0.8958, 0.9047], ["O", 0.9888, 0.1469, 0.4629], ["O", 0.2374, 0.5955, 0.8389], ["O", 0.3068, 0.7465, 0.8721], ["O", 0.7659, 0.6111, 0.6098], ["B", 0.3618, 0.1084, 0.8648], ["B", 0.9432, 0.8688, 0.8813], ["O", 0.7375, 0.4199, 0.4519], ["O", 0.8774, 0.2751, 0.5004], ["B", 0.917, 0.9313, 0.5327], ["B", 0.2537, 0.5068, 0.86], ["O", 0.5685, 0.8831, 0.8894], ["B", 0.4699, 0.8312, 0.7399], ["O", 0.0066, 0.8293, 0.8543], ["O", 0.0801, 0.7835, 0.9503], ["O", 0.6238, 0.6306, 0.4123], ["O", 0.6677, 0.9085, 0.6964], ["O", 0.5496, 0.699, 0.9614], ["O", 0.2336, 0.4042, 0.847], ["B", 0.2128, 0.7869, 0.5823], ["B", 0.4086, 0.9744, 0.9593], ["O", 0.1522, 0.5326, 0.4637], ["B", 0.713, 0.1793, 0.9537], ["O", 0.9186, 0.1385, 0.8857], ["O", 0.0147, 0.4435, 0.7018], ["O", 0.1777, 0.7067, 0.7653], ["O", 0.8715, 0.3495, 0.4141], ["O", 0.2572, 0.1095, 0.8581], ["B", 0.3584, 0.2256, 0.6698], ["B", 0.5765, 0.8619, 0.8546], ["O", 0.3107, 0.1244, 0.6764], ["O", 0.3007, 0.5066, 0.9541], ["O", 0.8465, 0.8609, 0.9829], ["O", 0.4871, 0.4385, 0.5404], ["O", 0.3323, 0.0516, 0.4553], ["O", 0.0984, 0.0845, 0.4158], ["O", 0.9321, 0.6045, 0.6439], ["B", 0.6043, 0.7359, 0.5431], ["O", 0.4863, 0.8608, 0.834], ["O", 0.6461, 0.6785, 0.5695], ["O", 0.0439, 0.3789, 0.5674], ["B", 0.7531, 0.9222, 0.6731], ["B", 0.6252, 0.6289, 0.9614], ["O", 0.9503, 0.7875, 0.6202], ["O", 0.8491, 0.8016, 0.8195], ["O", 0.6571, 0.0255, 0.5285], ["O", 0.5335, 0.9349, 0.5681], ["B", 0.6102, 0.2587, 0.6198], ["O", 0.9053, 0.8193, 0.533], ["O", 0.1171, 0.9755, 0.9513], ["B", 0.0253, 0.3457, 0.6844], ["O", 0.3052, 0.3073, 0.6528], ["O", 0.2412, 0.7096, 0.4503], ["B", 0.249, 0.0726, 0.6524], ["B", 0.7441, 0.0278, 0.5058], ["O", 0.7324, 0.0679, 0.4726], ["O", 0.3984, 0.4149, 0.4245], ["O", 0.3504, 0.0698, 0.9568], ["B", 0.832, 0.5643, 0.6338], ["B", 0.7544, 0.3708, 0.6378], ["O", 0.0066, 0.9784, 0.5475], ["O", 0.6008, 0.3925, 0.4922], ["O", 0.4928, 0.8753, 0.7724], ["B", 0.96, 0.7971, 0.8236], ["O", 0.8916, 0.3826, 0.9773], ["O", 0.6129, 0.6651, 0.4745], ["B", 0.3158, 0.1759, 0.9692], ["O", 0.1029, 0.6779, 0.6274], ["O", 0.8744, 0.8595, 0.4132], ["O", 0.0224, 0.7597, 0.7967], ["B", 0.127, 0.6804, 0.9526], ["O", 0.5933, 0.1636, 0.6378], ["B", 0.6488, 0.0607, 0.4485], ["O", 0.8305, 0.8718, 0.8772], ["B", 0.0685, 0.0754, 0.9416], ["B", 0.8484, 0.5452, 0.5185], ["B", 0.8462, 0.8048, 0.4429], ["O", 0.3352, 0.5147, 0.5678], ["O", 0.3128, 0.1891, 0.5005], ["O", 0.3673, 0.8983, 0.9827], ["B", 0.8369, 0.3244, 0.9526], ["O", 0.4311, 0.7117, 0.7996], ["O", 0.7935, 0.0261, 0.6671], ["B", 0.0308, 0.1444, 0.8824], ["O", 0.767, 0.8057, 0.5965], ["O", 0.2873, 0.8262, 0.604], ["O", 0.2197, 0.2432, 0.8152], ["O", 0.8155, 0.278, 0.6301], ["B", 0.7017, 0.4345, 0.4855], ["O", 0.6439, 0.1325, 0.4205], ["O", 0.2873, 0.5095, 0.8936], ["B", 0.3326, 0.9383, 0.4512], ["O", 0.9251, 0.4999, 0.5396], ["O", 0.6751, 0.8377, 0.8399], ["O", 0.4582, 0.1037, 0.8728], ["O", 0.3008, 0.3971, 0.7885], ["B", 0.1753, 0.6204, 0.4429], ["O", 0.1462, 0.249, 0.4424], ["O", 0.7947, 0.8345, 0.6568], ["B", 0.3383, 0.1544, 0.4677], ["B", 0.6572, 0.6753, 0.4429], ["B", 0.544, 0.3628, 0.5211], ["B", 0.0776, 0.5328, 0.6961], ["B", 0.1938, 0.3161, 0.6477], ["B", 0.0107, 0.4288, 0.5382], ["B", 0.5348, 0.2072, 0.5604], ["O", 0.9907, 0.904, 0.9109], ["B", 0.1334, 0.7478, 0.795], ["O", 0.1341, 0.6226, 0.4101], ["O", 0.595, 0.2622, 0.5845], ["B", 0.8857, 0.7557, 0.5051], ["O", 0.2643, 0.5734, 0.6223], ["O", 0.4712, 0.1194, 0.5669], ["O", 0.1811, 0.6355, 0.9254], ["O", 0.1917, 0.5168, 0.7562], ["O", 0.0968, 0.1166, 0.9094], ["B", 0.8601, 0.1822, 0.9122], ["O", 0.1489, 0.0104, 0.5872], ["O", 0.3868, 0.9954, 0.6038], ["B", 0.1833, 0.1794, 0.8417]]}, "definitions": "The barrier for holes is the channel's valence edge less the insulator's, and that for electrons is the insulator's conduction edge less the channel's. By our own rule, the glass's valence edge passes over one filled level for every 20 anions, which in oxides usually puts it 0.2 to 0.7 eV under the highest, and with nitrogen can put it further. Its conduction edge passes over up to as many empty levels that are spread over fewer than ten atoms.", "run_times": ["r²SCAN and HSE06 on the channel's crystal in our DFT code (8 atoms): 52 s on 16 vCPUs (AMD EPYC).", "melt, quench and vibrations of the glass with PET-MAD, 6 runs (130 atoms): 1,594 to 1,760 s each on 4 vCPUs (Intel Xeon).", "r²SCAN relaxation of the glass in our DFT code, 6 runs (130 atoms): 505 to 1,236 s each on 16 vCPUs (AMD EPYC, Intel Xeon).", "levels of the glass in our DFT code, once with HSE06 and twice with dielectric-dependent PBE0, 6 runs (130 atoms): 222 to 370 s each on 16 vCPUs (AMD EPYC, Intel Xeon).", "melt and quench of the insulator on the channel with PET-MAD, 10 runs (295 atoms): 1,273 to 2,359 s each on 16 vCPUs (AMD EPYC, Intel Xeon).", "r²SCAN relaxation of the stack in our DFT code, 10 runs (295 atoms): 361 to 759 s each on 16 vCPUs (Intel Xeon)."]}